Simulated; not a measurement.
{"formula": "Cs2WCl4F2", "space_group": "C2/m", "property": "electric field gradients and quadrupole couplings", "method": {"name": "r²SCAN+U+rVV10 (U = 3 eV on W)", "program": "dft", "known_error": "In our tests on 74 crystals, none a known magnet or with a U, 83 quadrupole couplings lay typically 10% from the measured ones, but small ones can be far off, and in four salts with nearly degenerate d orbitals Fe's Mössbauer splittings were mostly 1.6 to 3 times too large."}, "notes": ["The gradients are for atoms at rest. Vzz is the tensor's principal value of largest size. A coupling is the size of eQVzz/h, for the isotope's tabulated quadrupole moment Q (Stone, IAEA, INDC(NDS)-0833, 2021).", "Spin–orbit coupling is left out, which can move the gradients at and beside W. In our tests it moved some heavy elements' by next to nothing, and Bi's in Bi₂Se₃ by over half.", "We haven't compared a gradient at W with measurement, so the known error doesn't cover it.", "The gradients are those of the magnetic state, whose order, uneven filling of the orbitals or slight distortion can give a site a gradient or an asymmetry that the structure's symmetry forbids. Where it makes a site's atoms differ, the largest is given. An NQR line leaves out the hyperfine field of that order, which would split it.", "The remaining notes are on the crystal's structure and ground state.", "The magnetic orders were compared without spin–orbit coupling, which is strong on W, and can change which is lowest.", "r²SCAN+U+rVV10 can choose the wrong magnetic order, or give one to a crystal that really has none."], "caution": "The crystal's structure or ground state is in some doubt; see the notes after the results.", "values": {"sites": {"Cs": {"Vzz_1e21_V_per_m2": 4.54, "asymmetry": 0.78, "isotope": "133Cs", "quadrupole_coupling_size_MHz": 0.376, "highest_NQR_line_MHz": 0.075}, "W": {"Vzz_1e21_V_per_m2": 33.6, "asymmetry": 0.23}, "Cl": {"Vzz_1e21_V_per_m2": 12.7, "asymmetry": 0.11, "Vzz_axis": "towards a neighbouring W", "isotope": "35Cl", "quadrupole_coupling_size_MHz": 25.1, "highest_NQR_line_MHz": 12.6}, "F": {"Vzz_1e21_V_per_m2": 7.43, "asymmetry": 0.76}}}, "structure": {"cell": {"a": 11.755, "b": 7.087, "c": 5.804, "beta": 100.88}, "sites": [["Cs", "4i", 0.3319, 0, 0.6709], ["W", "2a", 0, 0, 0], ["Cl", "8j", 0.093, 0.2409, 0.8063], ["F", "4i", 0.1325, 0, 0.2568]], "relaxed_in": "r²SCAN+U+rVV10 (U = 3 eV on W)", "starting_structure": "a calculated one from the Alexandria database"}, "ground_state": {"method": "r²SCAN+U+rVV10", "program": "dft", "energy_above_hull_meV_per_atom": 11, "magnetic_order": "antiferromagnetic"}, "notes_on_the_results": {"notes": ["Among the atoms of Cl, Vzz lies along 2 different directions.", "By Löwdin's projections, Cl's p orbital along the axis of Vzz holds 1.67 electrons, and the two across it 1.86 each on average. These counts move charge from anions to cations, so they compare only between sites with like neighbours, and to about 0.03 electron. In our tests an imbalance of under 0.2 electron followed the gradient poorly.", "The remaining notes are on the crystal's structure and ground state.", "The electrons with a U may settle in several states, and this is the lowest that a search found in this cell.", "The gap in r²SCAN+U+rVV10 may be too narrow, but a U on Mo or W can also open a gap in a crystal that is really a metal."]}, "run_times": {"this_property": ["r²SCAN+U+rVV10 single point with electric field gradients (18 atoms, 90 k-points, spin-polarised): 1.7 min on 16 vCPUs (Intel Xeon).", "r²SCAN+U+rVV10 single point (18 atoms, 90 k-points, spin-polarised): 98 s on 16 vCPUs (Intel Xeon).", "Together these used 53 vCPU-minutes."]}}